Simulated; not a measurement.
{"formula": "Ba3Tm2O5Cl2", "space_group": "I4/mmm", "property": "dielectric response", "method": {"name": "r²SCAN perturbation theory, at 0 K", "program": "our DFT code", "known_error": "In our tests against measurements, in r²SCAN, electronic permittivities of main-group and closed-shell compounds were typically 4% too high (65 crystals); in oxides with 4f in the core, three electronic ones were within 7%."}, "notes": ["The indices and the reflectance, at normal incidence, hold well below the gap and above the vibrations, and the polarisability is by Clausius and Mossotti's relation. A single permittivity is a mean over directions, and the single index and the reflectance follow from the mean electronic permittivity. The principal indices are listed lowest first, and the birefringence is their spread.", "Tensors have x along a and y in the plane of a and b, and a Born tensor is that of the atom at its site's listed position, with a row for each direction of the field. An element's sites are numbered in the structure's order.", "The listed frequencies are harmonic, at Γ and transverse, with each degenerate set given once. Stability away from Γ wasn't calculated.", "The remaining notes are on the crystal's structure and ground state.", "Tm is calculated as trivalent, with its 4f electrons held in the core, so their moment and levels are left out. Its PAW file is pslibrary's, regenerated with an added f projector that was set by agreement with VASP.", "Tm's empty 4f level may really lie below the conduction band, and narrow the gap.", "The gap in r²SCAN is usually too narrow, unless a real 4f level lies inside it."], "caution": "Some of these results are doubtful; see the notes after them.", "values": {"static_permittivity": null, "electronic_permittivity": 3.62, "ionic_permittivity": null, "refractive_index": 1.9, "principal_refractive_indices": [1.891, 1.908, 1.908], "birefringence": 0.017, "reflectance_below_the_gap": 0.097, "electronic_polarisability_Å3_per_formula_unit": 26.3, "static_permittivity_tensor": null, "electronic_permittivity_tensor": [[3.64, 0, 0], [0, 3.64, 0], [0, 0, 3.58]], "born_charges_e": [{"site": "Ba1", "mean": 2.62, "tensor": [[2.68, 0, 0], [0, 2.68, 0], [0, 0, 2.49]]}, {"site": "Ba2", "mean": 2.62, "tensor": [[2.64, 0, 0], [0, 2.64, 0], [0, 0, 2.58]]}, {"site": "Tm", "mean": 3.61, "tensor": [[3.84, 0, 0], [0, 3.84, 0], [0, 0, 3.14]]}, {"site": "O1", "mean": -2.34, "tensor": [[-1.82, 0, 0], [0, -1.82, 0], [0, 0, -3.39]]}, {"site": "O2", "mean": -2.51, "tensor": [[-3.38, 0, 0], [0, -2.32, 0], [0, 0, -1.83]]}, {"site": "Cl", "mean": -1.35, "tensor": [[-1.22, 0, 0], [0, -1.22, 0], [0, 0, -1.61]]}], "infrared_active_frequencies_cm-1": [18, 81, 104, 118, 140, 163, 179, 230, 315, 466, 705], "permittivity_that_each_adds": null, "other_optical_frequencies_cm-1": [48, 97, 117, 152, 167, 185, 191, 204, 231, 393, 465], "highest_polar_longitudinal_frequency_cm-1": 739}, "structure": {"cell": {"a": 4.365, "c": 24.783}, "sites": [["Ba", "2a", 0, 0, 0], ["Ba", "4e", 0, 0, 0.1609], ["Tm", "4e", 0, 0, 0.4159], ["O", "2b", 0, 0, 0.5], ["O", "8g", 0, 0.5, 0.0949], ["Cl", "4e", 0, 0, 0.2958]], "relaxed_in": "r²SCAN", "starting_structure": "a calculated one from the Open Quantum Materials Database"}, "ground_state": {"method": "r²SCAN", "program": "our DFT code", "energy_above_hull_meV_per_atom": 0, "magnetic_order_without_4f_moments": "none"}, "notes_on_the_results": {"notes": ["The static permittivity is too unsure to count as a result. A polar vibration, at 18 cm⁻¹, is too near zero to tell whether the crystal would distort, since for such a vibration a real frequency under 20 cm⁻¹ can't be told from an imaginary one. As calculated, the static permittivity would be 140 in the plane of a and b and 15.5 along c, with a mean of 98.5. The polar vibrations' mean frequency, weighted by what each adds and taken over inverse squares, is only roughly 19 cm⁻¹.", "The lowest optical vibration's kinetic energy is 85% Ba and 11% O, and the highest one's 96% O.", "The structure's symmetry forbids piezoelectricity."]}, "run_times": {"this_property": ["Our DFT code, r²SCAN DFPT Γ-point phonons, permittivity and Born charges with their ground state (12 atoms, 49 k-points, 128-point k-mesh for the field's response in a reduced basis, 320-point k-mesh for the sum of the electric susceptibility): 3.0 min on 16 vCPUs (AMD EPYC)."]}}